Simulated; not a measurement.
{"formula": "TiP2S6", "space_group": "Fdd2", "property": "elastic stiffness", "method": {"name": "r²SCAN, from the stresses under strains of about 1% with the atoms relaxed, at 0 K", "program": "dft", "known_error": "In our tests of r²SCAN on semiconductors and insulators without moments, the bulk modulus was typically 6% from the measured one (167 crystals), and the shear modulus 4%, mostly too high (57)."}, "notes": ["The constants are the independent ones, in Voigt's notation, with x along a and y in the plane of a and b.", "The first three moduli are a polycrystal's, as Hill's means of Reuss's and Voigt's bounds, and they give the sound speeds and the Debye temperature. The hydrostatic bulk modulus is a single crystal's, in the limit of zero pressure. The minimum conductivity is Cahill's estimate of what vibrations alone would carry in the same solid fully disordered, at high temperature, and isn't the crystal's.", "An elastically stable crystal can still have unstable vibrations.", "The remaining notes are on the crystal's structure and ground state.", "The gap in r²SCAN is typically 20 to 30% too narrow, by our tests."], "caution": "Some of these results are doubtful; see the notes after them.", "structure": {"cell": {"a": 7.944, "b": 11.28, "c": 21.172}, "sites": [["Ti", "8a", 0, 0, 0], ["P", "16b", 0.1086, 0.0626, 0.1634], ["S", "16b", 0.0188, 0.2292, 0.1738], ["S", "16b", 0.0308, 0.2723, 0.3293], ["S", "16b", 0.016, 0.2157, 0.9864]], "relaxed_in": "r²SCAN", "starting_structure": "a measured one from the Crystallography Open Database"}, "values": {"bulk_modulus_GPa": 13.6, "shear_modulus_GPa": 6.9, "young_modulus_GPa": 17.8, "poisson_ratio": 0.28, "elastically_stable": true, "elastic_constants_GPa": {"C11": 12.5, "C12": 8.8, "C13": 3.7, "C22": 22.3, "C23": 15.5, "C33": 55.1, "C44": 13.9, "C55": 1.8, "C66": 10.2}, "density_g_per_cm3": 2.12, "hydrostatic_bulk_modulus_GPa": 11.1, "bulk_modulus_bounds_GPa": [11.1, 16.2], "shear_modulus_bounds_GPa": [4.6, 9.3], "universal_anisotropy_index": 5.7, "bulk_over_shear_modulus": 1.97, "young_moduli_along_x_y_z_GPa": [8.9, 13.0, 43.7], "linear_compressibilities_along_x_y_z_per_TPa": [69.9, 9.82, 10.7], "longitudinal_sound_speed_km_per_s": 3.29, "transverse_sound_speed_km_per_s": 1.81, "mean_sound_speed_km_per_s": 2.02, "debye_temperature_K": 202, "minimum_lattice_thermal_conductivity_W_per_m_K": 0.43}, "ground_state": {"method": "r²SCAN", "program": "dft", "energy_above_hull_meV_per_atom": 0, "magnetic_order": "none"}, "notes_on_the_results": {"notes": ["The crystal is so anisotropic that its polycrystal's moduli are only a rough guide.", "The remaining notes are on the crystal's structure and ground state.", "Its volume ends 9% larger and its cell's a ends 7% longer than in the measured structure from which it began, which is beyond the usual error."]}, "run_times": {"this_property": ["r²SCAN relaxation in a fixed cell for the elastic constants, 7 runs (18 atoms, 48 k-points): from 17 s (4 steps) to 53 s (6 steps) on 16 vCPUs, summing to 3.5 min."]}}